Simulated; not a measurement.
{"formula": "Ag2ZnSnS4", "space_group": "I-4", "property": "point defect", "of": {"defect": "Gd on Ag's site", "site": ["Ag", "2c", 0, 0.5, 0.25]}, "method": {"name": "HSE06 supercell at one k-point, with the atoms held where r²SCAN left them after a search in PBEsol, and corrected for its size, with the 4f electrons of Gd held in the core, as many as Gd³⁺ has", "program": "VASP 6.6.1, with our DFT code for the band gap and the permittivities, and pydefect 0.10.1 for the correction", "known_error": "This sort of defect wasn't checked systematically, but donors' levels deeper than 0.1 eV were 0.3 eV from measured ones on average, and anion vacancies' 0.5 eV; any level at which the 4f shell of Gd gains or loses an electron is missing, and so is any charge that needs one."}, "notes": ["Charges from +2 to 0 were calculated, in a supercell of 48 atoms whose images lie 10.7 Å apart. There, at one mean-value k-point, away from Γ, VASP relaxed twelve defect structures with PBEsol, and then, with r²SCAN, the best at each charge that the defect held. A relaxation stops, often at its first step in the second functional, once it is predicted to gain under 4 meV more in the first or 8 meV in the second, and that gain is counted. One that runs out of steps may have up to 50 meV left. The size correction (after Kumagai and Oba) uses a static permittivity of 9.5 to 9.9 by axis. Of two sites it is on the one that is lowest at a charge of +2, by 0.09 eV in PBEsol. Its other charges were started only there, and on another site its levels may differ.", "VASP then ran HSE06 on four of the defect's structures and on the perfect cell, with the atoms held. Those are the states that were stable in r²SCAN or might become so, and the hybrid hasn't tested any other charge. The valence-band top is the perfect cell's highest level, moved by r²SCAN's step from its k-point to the true top, and the gap of 1.6 eV is HSE06's by our DFT code. These values leave out spin–orbit coupling, which hardly changes the ground state's gap.", "Only the nearest neighbours are listed, so longer bonds may be left out.", "The remaining notes are on the crystal's structure and ground state.", "r²SCAN puts Cu's and Ag's filled d levels too high, so such a compound's gap is typically 0.6 to 1.1 eV too narrow, and can close."], "caution": "Some of these results are doubtful; see the notes after them.", "structure": {"cell": {"a": 5.818, "c": 10.861}, "sites": [["Ag", "2a", 0, 0, 0], ["Ag", "2c", 0, 0.5, 0.25], ["Zn", "2b", 0, 0, 0.5], ["Sn", "2d", 0, 0.5, 0.75], ["S", "8g", 0.2238, 0.2448, 0.6213]], "relaxed_in": "r²SCAN", "starting_structure": "a calculated one from the Alexandria database"}, "values": {"host_band_gap_eV": 1.63, "stable_charges": null, "transition_levels": [{"charges": "+2/0", "above_valence_band_eV": null, "below_conduction_band_eV": null}]}, "ground_state": {"method": "r²SCAN", "program": "our DFT code", "energy_above_hull_meV_per_atom": 0, "magnetic_order": "none"}, "notes_on_the_results": {"notes": ["As the Fermi level rises through the gap, the defect's charge seems to go from +2 to 0. (+2/0) isn't settled: at a charge of +1, the study in r²SCAN, with self-interaction taken out, traps its electron, and the hybrid binds it less than that study does, and by under 0.6 eV if at all, on a structure from that study. Whatever that state's energy, the charges +2 and 0 cross 1.49 eV above the valence-band top and 0.15 eV below the conduction-band bottom. The charge of 0 may not be stable at all, since the state at a charge of +1 may lie lower. No negative state was found to be stable in the gap.", "Counting from the valence-band top, the study from r²SCAN's energies, in the same gap, has (+2/+1) at 1.24 eV; (+1/0) unsettled at 1.54 eV. That study's energy at a charge of +1 isn't plain r²SCAN's, whose self-interaction tends to spread a carrier. The trapped electron's energy is taken from its orbital, as calculated in the same structure without that carrier. Not all of that study's levels are settled.", "At a charge of +2, it has 4 S at 2.66 Å, where Ag had 4 S at 2.56 Å. At a charge of 0, it has 4 S at 2.50 to 2.68 Å, where Ag had 4 S at 2.56 Å, and lies 0.5 Å off the site, and one S atom has moved 0.8 Å towards the defect's site.", "With self-interaction taken out, the study in r²SCAN traps an electron 0.39 eV from the conduction-band bottom, at a charge of +1. Methods can differ by half an eV or more on such a carrier, even on one structure.", "The 4f electrons of Gd are held in the core, so any band edge, level or trapping that they would bring is left out. No run was made at a negative charge, since the search stops where PBEsol shows no level of the defect's own for more electrons, so such a state isn't ruled out.", "These further numbers aren't settled. A state at a charge of +1 isn't counted, since a carrier is bound less than in r²SCAN with its self-interaction taken out. If it is counted, then by HSE06's own states, at +2, +1 and 0, the metastable (+2/+1) lies 0.08 eV below the conduction-band bottom."]}, "run_times": {"this_property": ["Our DFT code, r²SCAN single point (8 atoms, 4×4×4 k-mesh): 9 s on 4 vCPUs (AMD EPYC).", "Our DFT code, HSE06 single point with band energies (8 atoms, 75 k-points, bands at 1 k-point): 49 s on 16 vCPUs (AMD EPYC).", "Our DFT code, r²SCAN single point with band energies (8 atoms, 5×5×5 k-mesh, bands at 4 k-points): 9 s on 4 vCPUs (AMD EPYC).", "Our DFT code, r²SCAN DFPT Γ-point phonons, permittivity and Born charges with their ground state (8 atoms, 128 k-points, 432-point k-mesh for the density and further k-points of its own for the field's response): 92 s on 16 vCPUs (AMD EPYC).", "pydefect, finite-size charge corrections, 15 runs: 2 to 4 s each on 4 vCPUs, summing to 39 s.", "Its runs, timed or not, include those on the perfect crystal, and the semilocal search for the defect's structures."]}}